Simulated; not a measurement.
{"formula": "ScMnFeB2", "space_group": "I-4m2", "property": "magnetic moments under pressure", "method": {"name": "r²SCAN, from cells of slightly less and more volume with the shape and atoms relaxed, at 0 K", "program": "dft", "known_error": "In our tests of r²SCAN on three strongly magnetic metals, the net moment's fall with pressure was within 12% of the measured one in two of them, but three times too small in YFe₂, and in 29 crystals whose d ln m/d ln V was 1 or more, another meta-GGA found no magnetic order in half, and typically differed by a factor of two in the rest."}, "notes": ["The remaining notes are on the crystal's structure and ground state.", "r²SCAN puts the magnetic metals Cr, Fe and Co too low in energy beside many of their compounds, so one that has been made can seem unstable, most of all where that element is among its competing phases.", "r²SCAN can give a metal moments that are too large, or that the real one lacks, and can choose the wrong order."], "values": {"log_moment_slope_with_log_volume": 1.53, "hydrostatic_bulk_modulus_GPa": 186}, "structure": {"cell": {"a": 3.413, "c": 9.125}, "sites": [["Sc", "2a", 0, 0, 0], ["Mn", "2c", 0, 0.5, 0.25], ["Fe", "2d", 0, 0.5, 0.75], ["B", "4e", 0, 0, 0.3992]], "relaxed_in": "r²SCAN", "starting_structure": "a calculated one from the Alexandria database"}, "ground_state": {"method": "r²SCAN", "program": "dft", "energy_above_hull_meV_per_atom": 66, "magnetic_order": "antiferromagnetic"}, "notes_on_the_results": {"notes": ["With 2% less and more volume (steps of 0.02 in ln V), and the shape and atoms relaxed, in the same magnetic order, the pressure changes by +3.90 and −3.55 GPa, which is a bulk modulus of 186 GPa. Each 1% of volume changes a by 0.34% and c by 0.32%.", "The integral of the spin density's size, which is 0.97 μB per atom, changes by −2.99% when squeezed and by +3.11% when stretched, so d ln m/d ln V is 1.53."]}, "run_times": {"this_property": ["r²SCAN relaxation in a fixed cell, 5 runs (20 atoms, 400 k-points, spin-polarised, 3 steps): 41 to 63 s each on 16 vCPUs (AMD EPYC), summing to 4.1 min."]}}